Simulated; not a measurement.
{"title": "A matched pair for the selective deposition of Mo: MoO₂Br₂, with BuSH as the inhibitor, on W(110) and on Si₃N₄", "precursor": "MoO₂Br₂ [dibromodioxomolybdenum]", "inhibitor": "BuSH [butanethiol]", "co-reactant": "H₂ [hydrogen]", "series": ["Selective deposition: each precursor, after BuSH [butanethiol], on two surfaces. The first is bare W(110), and the second is amorphous Si₃N₄ with 4.3 NH₂ and 4.3 NH per nm²", "Selective deposition: MoO₂Br₂ [dibromodioxomolybdenum], after each inhibitor, on two surfaces. The first is bare W(110), and the second is amorphous Si₃N₄ with 4.3 NH₂ and 4.3 NH per nm²"], "method": "Plane-wave PAW DFT, on periodic slabs. Learned potentials quenched any glass and proposed the poses and paths, and r²SCAN+rVV10 refined the lowest, so it gives the structures, bond lengths and charges. The other functionals' energies are single points on those structures, with hybrids only where the slab has a gap. A lower pose or path may exist, and only a few sorts of first reaction were searched. On a layer those were up to three sorts at what is left of the surface, and one attack on the inhibitor.", "known_errors": "Such calculations failed our test of whether they predict a measured selectivity. A kinetic rule, which we fixed beforehand, turned their energies into a call of growth on one surface, on the other, or with no selectivity. It was right for 22 of 50 published cases (44%), where always saying “no selectivity” is right for 25. Of the 25 selective cases it got 6 and had 3 backwards, and it called 9 of the other 25 selective. Where all the functionals agreed it was right for 19 of 38. On 24 further cases it got 11, as does that same guess. This tests the slabs, the energies and that rule together, and says nothing of any one energy's accuracy. The simpler comparisons of rates that are given here weren't tested themselves, and neither they nor the methods' agreement should be read as a forecast of whether or where a film grows. Each surface is one small, ideal patch, which is taken to stay as it is. A rate is that of the most reactive site that was found, however scarce, so a face with few such sites can seem as reactive as one with many. Steps, grain boundaries, dirt, later reactions, the precursor's decomposition in the gas and the growth of nuclei are left out, so a ratio of first steps' rates isn't a film's selectivity. This method's transition states missed our check against measurements: r²SCAN+rVV10 put 18 of 19, mostly of small molecules on silicon and metals, lower against the gas than experiments do, and was off by 0.38 eV on average (76% of their mean size, or 3.7 decades in a rate at 250 °C), and rev-vdW-DF2 by 0.30 eV (59%). A second check judged r²SCAN+rVV10's mean errors by pass marks that we fixed beforehand. Its measurements are mostly of small molecules, and its desorptions mostly of weakly bound ones, near 200 K. The 55 free-energy barriers to desorption from metals were 22% off, mostly too high, which passes, but is no better than guessing one value for all (rev-vdW-DF2 was 30% off, mostly too low, and misses). Without Au and Ag r²SCAN+rVV10's error is 32%, which would miss. The 31 on bare oxides and graphite were 18% off, which passes (rev-vdW-DF2 was 29% off, and misses). The 20 prefactors of desorption were 1.5 decades off, mostly too high, which only just passes, but is no better than guessing one value for all. The 16 free-energy barriers to a first reaction on metals were 26% off, mostly too low, which misses (rev-vdW-DF2 was 26% off, mostly too low, and misses). The 14 free-energy barriers to a layer's decomposition on metals were 51% off, mostly too high, which misses, and is no better than guessing one value for all (rev-vdW-DF2 was 50% off, and misses). The worst was four times too high, in a perfect layer that left its fragments no free site, and 3 more layers gave no value. The 10 chances that a precursor reacts at a collision were 4.2 decades off, too high in 8, which misses, and is no better than guessing one value for all (rev-vdW-DF2 was 4.0 decades off, too high in 8, and misses). About half of those references are our estimates from the dose that saturates a face, whereas the calculation is for its best site. The 12 chances that H₂ or CH₄ reacts at a collision with a metal were 1.6 decades off, too high in 12, which passes (rev-vdW-DF2 was 1.0 decades off, too high in 10, and passes). The 43 full layers' densities were 27% off, which misses. On metals the outcome was right for 42 of 43 molecules that react on heating, and 18 of 27 that leave whole, which misses. Another 5 of its slowest cases hadn't ended. No rate was checked for a precursor of Mo, Ru or Hf, on a native oxide, or for any precursor on a layer. The Si₃N₄ slab isn't in its lowest form. The values here count from the slab as it was prepared, unless they say otherwise.", "definitions": "Energies are electronic ones, in eV, with no zero-point term. A binding energy, a top and a reaction energy count from the surface and the molecule apart, and are negative where they lie lower. A reaction's top is its highest saddle, or what stands in for one, and its products may lie higher still. Its barrier is that top above the whole molecule's bound state, as it's given. No barrier was searched between that state and the gas or a path's start, so the desorption barrier is taken as the binding's size. A reaction's values are those of the site where its path was followed, and its product may lie lower at another. A table of the fastest reaction's rates takes each method's own fastest at each temperature. But on a layer each reaction's way in from the gas was followed too, and gives the top where it's the harder step. A layer's loss counts from the intact layer, with any co-reactant apart. It's that of one of the better-held molecules, so a weaker one may go sooner, and the last ones later. A method that has no value for it is given r²SCAN+rVV10's in the fates. Those and the uptakes are a freshly dosed layer's, before any co-reactant. A star marks what is bound to the surface, and ·H a molecule or ligand that has taken up a hydrogen.", "rates": {"about": "Rates are by transition-state theory, from each named method's energies on r²SCAN+rVV10's structures, with a value for each temperature. The spread is the range of the methods' logarithms. rev-vdW-DF2 and optB88-vdW are close kin, so their agreement shows little. Gases are ideal, with their translation, rigid rotation, symmetry number and spin. Calculated vibrations are r²SCAN+rVV10's harmonic ones, of the whole molecule and of the surface's light atoms that it engages. A small imaginary one counts as real, and any under 50 cm⁻¹ is raised to that. Vibrations from the clean face are r²SCAN+rVV10's harmonic ones for the same sort of state without the inhibitor, so they leave out any entropy that crowding takes. Estimated vibrations come from a rule of ours, which turns a gas's rigid motions into soft vibrations and is fitted to calculated ones, so their prefactors are only typical ones. On 919 calculated states, most of them outside that fit, it misses the free energy's thermal part by 12% on average (about 13-fold in a rate at 280 °C), and by far more with bulky ligands, so it's shifted to match a like calculated state where there is one. Every site is taken to cover 0.2 nm², to match the calculated one, to ignore its neighbours and to trap each molecule that strikes it while it's empty. Desorption follows from that by detailed balance. “At once” marks a constant over kT/h, about 10¹³ s⁻¹, where this theory fails and no spread is given. A reaction's rate is how fast an unreacted site is converted for good, if that were its only reaction. A product can fall back until its by-product leaves, or until a further step uses it up, which is assumed to take a second. Only the time that a site spends unreacted is counted, so a rate can exceed that step's. A reaction with no barrier, whose product lies below the bound molecule, is taken straight from the gas, with no wait as that molecule, so its rate is an upper limit. A layer's group that leaves as a molecule counts as lost only once it's in the gas. An H atom that splits off an arriving molecule on a metal is assumed not to return. The rate includes the wait for a molecule, so it can't exceed the collisions, and methods that all reach that limit may still differ on the barrier. Tunnelling, other conformers and a weakly bound molecule's free gliding are left out, so the spread isn't the whole error. These are single steps on an ideal face, and not rates of growth.", "celsius": [250, 400, 550], "pressures_Pa": {"precursor": 10, "inhibitor": 100, "co-reactant": 100}}, "surfaces": {"W(110)": {"is": "bare W(110)", "work_function_eV": {"r²SCAN+rVV10": 4.99}}, "Si₃N₄": {"is": "amorphous Si₃N₄ with 4.3 NH₂ and 4.3 NH per nm²", "note": "This is one patch of 1.2 nm² of one glass, whose sites differ from each other and from other patches'. Its top has tetrahedra that share an edge, which may be unusually reactive.", "slab's_band_edges_from_the_vacuum_eV": {"r²SCAN+rVV10": {"highest_filled": -4.53, "lowest_empty": -0.76}, "HSE06-D3(BJ)": {"highest_filled": -5.15, "lowest_empty": -0.75}}}}, "precursor_on_the_clean_surfaces": {"Si₃N₄": {"cell": "1.16 nm², 105 atoms before the gas, 1×1 k-points and 540 eV", "whole_molecule": {"held_by": "1 bond between its Mo and the face's N and 2 hydrogen bonds between its O and the face's H", "shortest_distances_Å": {"its Mo to the face's N": 2.26, "its O to the face's H": 2.25}, "its_most_stretched_bond": "Mo–Br, by 6%", "bader_charge_of_the_bound_molecule_e": -0.24, "binding_energy_eV": {"r²SCAN+rVV10": -1.52, "rev-vdW-DF2": -1.35, "optB88-vdW": -1.52, "HSE06-D3(BJ)": -1.79, "spread": "0.44 eV (29%)"}, "vibrations": "calculated", "desorption": {"log10_prefactor_per_second_at_400_C": 17.8, "log10_rate_constant_per_second": {"r²SCAN+rVV10": [4.6, 7.6, 9.4], "rev-vdW-DF2": [6.3, 8.9, 10.5], "optB88-vdW": [4.6, 7.5, 9.4], "HSE06-D3(BJ)": [2.0, 5.5, 7.7], "spread": [4.3, 3.4, 2.8]}}}, "fastest_reaction_by_r²SCAN+rVV10_at_400_C": {"equation": "N–H* + MoO₂Br₂ → N–MoO₂Br* + HBr (one of its paths)", "sort": "exchange of its Br with the face's N–H", "lengths_at_its_top_Å": {"N–H, parting": 2.17, "Mo–Br, parting": 4.52, "Mo–N, forming": 2.0}, "reaction_energy_with_the_by_product_in_the_gas_eV": {"r²SCAN+rVV10": -0.35, "rev-vdW-DF2": -0.3, "optB88-vdW": -0.39, "HSE06-D3(BJ)": -0.64, "ωB97M-V": -0.5, "spread": "0.34 eV (97%)"}, "desorption_barrier_of_the_by_product_eV": {"r²SCAN+rVV10": 1.13, "rev-vdW-DF2": 1.03, "optB88-vdW": 1.08, "HSE06-D3(BJ)": 1.24, "ωB97M-V": 1.05, "spread": "0.21 eV (19%)"}, "vibrations": "calculated", "log10_prefactor_per_second_at_400_C": 13.8, "notes_on_the_results": {"doubts": ["Bonds other than its own changed too, and the energies include that.", "At its path's end the HBr has given its proton to another atom, so its desorption energy includes its forming again."]}}, "other_reactions": [{"equation": "N–H* + MoO₂Br₂ → N–MoOBr₂(OH)*", "no_result": "DFT followed it, but its top, its product or its rate was unsound, so its values are left out. As calculated it wasn't clearly faster than those that are given, though it might be."}, {"equation": "N–H* + MoO₂Br₂ → N–MoO₂Br* + HBr (one of its paths)", "r²SCAN+rVV10": {"reaction_energy_with_the_by_product_in_the_gas_eV": -0.06, "the_same_with_the_product_settled_to_a_lower_form_which_the_rates_do_not_use_eV": -0.19}, "notes_on_the_results": {"doubts": ["At its path's end the HBr has given its proton to another atom, so its desorption energy includes its forming again."]}}, {"equation": "MoO₂Br₂ → MoO₂Br₂*, with new covalent bonds", "doubts": ["Some of these results are doubtful; see the notes after them."], "r²SCAN+rVV10": {"reaction_energy_eV": -1.52}, "notes_on_the_results": {"doubts": ["At 400 °C its product mostly falls back.", "Its reaction energy is that of a lower form of the product, to which no way was calculated."]}}]}}, "inhibitor_on_the_clean_surfaces": {"W(110)": {"cell": "1.13 nm², 64 atoms before the gas, 3×3 k-points and 510 eV", "whole_molecule": {"held_by": "2 bonds between its S and the face's W", "shortest_distances_Å": {"its S to the face's W": 2.42}, "bader_charge_of_the_bound_molecule_e": -0.22, "binding_energy_eV": {"r²SCAN+rVV10": -2.16, "rev-vdW-DF2": -1.87, "optB88-vdW": -1.83, "spread": "0.33 eV (15%)"}, "vibrations": "calculated", "desorption": {"log10_prefactor_per_second_at_400_C": 18.0, "log10_rate_constant_per_second": {"r²SCAN+rVV10": [-1.8, 2.7, 5.5], "rev-vdW-DF2": [1.1, 4.9, 7.3], "optB88-vdW": [1.5, 5.2, 7.5], "spread": [3.3, 2.5, 2.0]}}}, "fastest_reaction_by_r²SCAN+rVV10_at_400_C": {"equation": "BuSH → SBu* + H*, by S–H scission", "doubts": ["Some of these results are doubtful; see the notes after them."], "sort": "scission of its S–H bond", "bader_charge_of_the_gas's_atoms_at_its_end_e": -1.09, "vibrations": "calculated", "notes_on_the_results": {"doubts": ["No barrier was found on the path to its product, so its rate is an upper limit."]}}, "other_reactions": [{"equation": "BuSH → C₄H₉* + S* + H*, in which further bonds part too", "doubts": ["Some of these results are doubtful; see the notes after them."], "notes_on_the_results": {"doubts": ["Bonds other than its own changed too, and the energies include that.", "A path with a saddle 0.62 eV lower was passed over, for its poorer product or its other stages.", "Its reaction energy is that of a lower form of the product, to which no way was calculated."]}}]}, "Si₃N₄": {"cell": "1.16 nm², 105 atoms before the gas, 1×1 k-points and 510 eV", "whole_molecule": {"held_by": "1 hydrogen bond between its H and the face's N and 1 hydrogen bond between its S and the face's H", "shortest_distances_Å": {"its H to the face's N": 2.03, "its S to the face's H": 2.5}, "bader_charge_of_the_bound_molecule_e": -0.04, "binding_energy_eV": {"r²SCAN+rVV10": -0.77, "rev-vdW-DF2": -0.71, "optB88-vdW": -0.87, "HSE06-D3(BJ)": -0.88, "ωB97M-V": -0.77, "spread": "0.17 eV (22%)"}, "vibrations": "calculated", "desorption": {"log10_prefactor_per_second_at_400_C": 17.1, "log10_rate_constant_per_second": {"r²SCAN+rVV10": [10.9, 12.3, 13.2], "rev-vdW-DF2": [11.5, 12.8, "at once"], "optB88-vdW": [9.9, 11.6, 12.6], "HSE06-D3(BJ)": [9.8, 11.5, 12.5], "ωB97M-V": [10.9, 12.3, 13.2], "spread": [1.7, 1.3, null]}}}, "fastest_reaction_by_r²SCAN+rVV10_at_400_C": {"equation": "NH₂* + BuSH → SBu* + NH₃", "sort": "condensation of its S–H with the face's N–H group", "lengths_at_its_top_Å": {"S–H, parting": 2.42, "H–N, forming": 1.02, "Si–S, forming": 2.84}, "reaction_energy_with_the_by_product_in_the_gas_eV": {"r²SCAN+rVV10": -0.19, "rev-vdW-DF2": -0.22, "optB88-vdW": -0.29, "HSE06-D3(BJ)": -0.34, "ωB97M-V": -0.2, "spread": "0.15 eV (79%)"}, "the_same_with_the_product_settled_to_a_lower_form_which_the_rates_do_not_use_eV": {"r²SCAN+rVV10": -0.32, "rev-vdW-DF2": -0.33, "optB88-vdW": -0.42, "HSE06-D3(BJ)": -0.46, "ωB97M-V": -0.36, "spread": "0.14 eV (44%)"}, "desorption_barrier_of_the_by_product_eV": {"r²SCAN+rVV10": 0.54, "rev-vdW-DF2": 0.51, "optB88-vdW": 0.57, "HSE06-D3(BJ)": 0.56, "ωB97M-V": 0.55, "spread": "0.06 eV (11%)"}, "vibrations": "calculated", "log10_prefactor_per_second_at_400_C": 11.5}, "other_reactions": [{"equation": "BuSH → SBu* + H*, by S–H scission, opening one of the face's Si–N bonds", "notes_on_the_results": {"doubts": ["At 400 °C its product mostly falls back."]}}]}}, "inhibitor_layers": {"W(110)": {"form": "a layer of C₄H₉S from BuSH, held by S–W bonds (BuSH → C₄H₉S* + ½ H₂)", "molecules_in_the_cell": 9, "molecules_per_nm2": 6.1, "height_Å": 8.1, "bonds_to_the_face": {"S–W": {"for_each_molecule": 2.9, "mean_Å": 2.48}}, "share_of_the_face_hidden_from_above": 0.99, "widest_opening_from_above_Å": 0.4, "widest_opening_with_one_missing_Å": 3.0, "energy_of_adding_the_first_eV": {"r²SCAN+rVV10": -2.84, "rev-vdW-DF2": -2.58, "optB88-vdW": -2.56, "spread": "0.28 eV (10%)"}, "loss_by_heat": {"equation": "C₄H₉S* → C₄H₉* + S*", "doubts": ["Some of these results are doubtful; see the notes after them."], "vibrations": "calculated and estimated", "notes_on_the_results": {"doubts": ["By r²SCAN+rVV10 at 400 °C its product mostly falls back, so its rate of crossing is an upper limit on its decomposing by this path.", "In C₄H₉S* → C₄H₉* + S* nothing was followed to the gas. Its products were reached by no joined path, and may still lie far above their lowest places. So the molecule may decompose nearly as fast as it crosses that top.", "Its reaction energy is that of a lower form of the product, to which no way was calculated.", "The layer is crowded, in that its weakest molecule gains 0.6 eV less than a lone one in r²SCAN+rVV10. Any one molecule's loss can relieve that, so a fast loss may only thin the layer."]}}, "loss_by_H₂": {"equation": "C₄H₉S* + H₂ → BuSH + H*", "doubts": ["Some of these results are doubtful; see the notes after them."], "note": "In r²SCAN+rVV10 its top is crossed far faster than this, and the rate is set by the escape of what leaves.", "reaction_energy_with_the_by_product_in_the_gas_eV": {"rev-vdW-DF2": 2.11, "optB88-vdW": 2.34}, "vibrations": "calculated", "notes_on_the_results": {"doubts": ["Another proposed path, which might be lower, came to nothing in DFT.", "A stretch of its way has no located saddle, and a higher one may lie there.", "This is of H₂'s binding. No bound state of the whole molecule was found.", "The layer is crowded, in that its weakest molecule gains 0.6 eV less than a lone one in r²SCAN+rVV10. Any one molecule's loss can relieve that, so a fast loss may only thin the layer."]}}}, "Si₃N₄": {"height_Å": 4.0, "bonds_to_the_face": {"S–Si": {"for_each_molecule": 1.0, "mean_Å": 2.16}}, "share_of_the_face_hidden_from_above": 0.75, "widest_opening_with_one_missing_Å": 5.9, "face's_protons_left_in_the_cell": {"N–H": 9}, "energy_of_adding_the_first_eV": {"r²SCAN+rVV10": -0.42, "rev-vdW-DF2": -0.42, "optB88-vdW": -0.54, "HSE06-D3(BJ)": -0.61, "ωB97M-V": -0.45, "spread": "0.19 eV (45%)"}, "notes_on_the_results": {"doubts": ["By r²SCAN+rVV10 this form wouldn't be taken up in 100 s at 100 Pa and then stay for a second, between 100 and 300 °C, so the layer may not form."]}}}, "precursor_on_a_full_layer": {"W(110)": {"note": "These take the layer as given, though r²SCAN+rVV10 doesn't show it to stay at 250 or 400 or 550 °C.", "cell": "1.48 nm², with 210 atoms in the slab and its layer, 2×2 k-points and a cutoff of 540 eV", "doubts": ["Some of these results are doubtful; see the notes after them."], "whole_molecule": {"held_by": "the charge that it has traded with the surface, with no bond or hydrogen bond, going by distances", "shortest_distances_Å": {"its Mo to an inhibitor's H": 3.16}, "height_of_its_Mo_above_the_undisturbed_layer's_highest_heavy_atom_Å": 3.1, "bader_charge_of_the_bound_molecule_e": -0.44, "binding_energy_eV": {"r²SCAN+rVV10": -0.79, "rev-vdW-DF2": -0.68, "optB88-vdW": -0.83, "spread": "0.15 eV (19%)"}, "vibrations": "estimated", "desorption": {"log10_prefactor_per_second_at_400_C": 17.0, "log10_rate_constant_per_second": {"r²SCAN+rVV10": [10.7, 12.1, 13.0], "rev-vdW-DF2": [11.8, 13.0, "at once"], "optB88-vdW": [10.3, 11.8, 12.7], "spread": [1.5, 1.2, null]}}}, "notes_on_the_results": {"doubts": ["The bound precursor is partly or wholly an ion, with no bond to the face or the layer. Such ions repel, so this binding holds only for about one to a cell, and doesn't show that they would fill the sites. No hybrid checked that transfer of charge, which semilocal functionals tend to overstate."]}}, "Si₃N₄": "It wasn't calculated, since this layer isn't shown to stay at any of these temperatures, by any of the methods."}, "precursor_on_a_layer_with_one_molecule_missing": {"W(110)": {"note": "These take the layer as given, though r²SCAN+rVV10 doesn't show it to stay at 250 or 400 or 550 °C.", "cell": "1.48 nm², with 196 atoms in the slab and its layer, 2×2 k-points and a cutoff of 540 eV", "doubts": ["Some of these results are doubtful; see the notes after them."], "not_searched": ["The products of scission of its Mo–Br bond didn't keep their bonds as DFT relaxed them."], "whole_molecule": {"held_by": "the charge that it has traded with the surface, with no bond or hydrogen bond, going by distances", "shortest_distances_Å": {"its Mo to an inhibitor's H": 2.87}, "height_of_its_Mo_above_the_undisturbed_layer's_highest_heavy_atom_Å": 0.8, "bader_charge_of_the_bound_molecule_e": -0.58, "binding_energy_eV": {"r²SCAN+rVV10": -1.11, "rev-vdW-DF2": -0.88, "optB88-vdW": -1.13, "spread": "0.25 eV (23%)"}, "vibrations": "estimated", "desorption": {"log10_prefactor_per_second_at_400_C": 17.0, "log10_rate_constant_per_second": {"r²SCAN+rVV10": [7.6, 9.7, 11.0], "rev-vdW-DF2": [9.9, 11.5, 12.5], "optB88-vdW": [7.5, 9.6, 11.0], "spread": [2.4, 1.9, 1.5]}}}, "notes_on_the_results": {"doubts": ["The whole precursor binds more strongly once it has entered between the inhibitors, which is listed as a reaction.", "The bound precursor is partly or wholly an ion, with no bond to the face or the layer. Such ions repel, so this binding holds only for about one to a cell, and doesn't show that they would fill the sites. No hybrid checked that transfer of charge, which semilocal functionals tend to overstate.", "The search met a form of the layer that lies 0.20 eV below the one that it was given, and its energies count from that."]}}, "Si₃N₄": "It wasn't calculated, since this layer isn't shown to stay at any of these temperatures, by any of the methods."}, "comparison": {"about": "These are calculated steps on ideal slabs, and no forecast of whether or where a film grows, even where the methods agree. A rule that we built on such steps called 22 of 50 published cases of selective deposition rightly (44%), where always saying “no selectivity” gets 25. What follows comes from the same states as the rates above. The precursor's uptake is how often an empty site gains it for at least a second. Where the bound molecule stays that long, every collision is assumed to count, less any that a calculated saddle before that state turns back. Otherwise it's the collisions times the chance of its likeliest reaction that leaves its central atom there. It has a range where a product can fall back or carry that atom off, or where the whole molecule, if it ignored its neighbours, would fill most sites but leaves within a second, as the further step that uses that state up takes a second or no time. Where r²SCAN+rVV10 has a by-product leave within that second, its calculated exit is the further step, and gives no range. By our own criterion the inhibitor stays where a lone molecule takes the layer's form within 100 s at 100 Pa, and then can't return to the gas within a second. A form that loses an H to a metal, or an acidic one to a bare metallic nitride's N or a metal's adsorbed O (whose hop to the metal is assumed), stays instead unless it's over 0.2 eV uphill in free energy, with that H adsorbed or gone as H₂ at 0.1 Pa, and always where we lack the H's energy. The layer is then taken to be complete, unless heat removes one of its molecules, or takes one over the top of a scission on a metal (other than a β hydrogen's), within a second, which may only thin it, and the precursor then has no rate. Nor has it where a form that wouldn't last crosses such a top, or loses one of two fragments other than H, sooner than it returns to the gas. Otherwise, where no form stays the surface is taken to be clean, though a few molecules may still break there, and where only another form does, whose layer wasn't calculated, the precursor has no rate. A layer is full by our own cut-off on what a further molecule gains, and a missing molecule's site is as it was before the inhibitor came. Further bonds, cross-links and reactions of a molecule's leftover ligands are left out, and only a few sorts of loss were searched. A form that has given off a by-product is assumed not to return, though on a hydroxylated oxide it might, by taking a neighbouring OH's proton.", "the_inhibitor's_fate": {"W(110)": {"r²SCAN+rVV10": ["thins or decomposes", "thins or decomposes", "thins or decomposes"], "rev-vdW-DF2": ["thins or decomposes", "thins or decomposes", "thins or decomposes"], "optB88-vdW": ["thins or decomposes", "thins or decomposes", "thins or decomposes"]}, "Si₃N₄": {"r²SCAN+rVV10": ["reacts too slowly to stay", "reacts too slowly to stay", "reacts too slowly to stay"], "rev-vdW-DF2": ["reacts too slowly to stay", "reacts too slowly to stay", "reacts too slowly to stay"], "optB88-vdW": ["reacts too slowly to stay", "reacts too slowly to stay", "reacts too slowly to stay"], "HSE06-D3(BJ)": ["reacts too slowly to stay", "reacts too slowly to stay", "reacts too slowly to stay"], "ωB97M-V": ["reacts too slowly to stay", "reacts too slowly to stay", "reacts too slowly to stay"]}}, "log10_of_the_precursor's_uptake_on_W(110)_over_that_on_Si₃N₄": {"without the inhibitor": {"r²SCAN+rVV10": [0.0, 0.0, 0.2], "rev-vdW-DF2": [0.0, 0.1, 0.3], "optB88-vdW": [0.0, 0.0, 0.1], "spread": [0.0, 0.1, 0.2]}}, "at_400_C": {"without the inhibitor": "By r²SCAN+rVV10, on W(110) the precursor binds by 5.6 eV and stays, and is assumed to be taken up at every collision, which is an upper limit, as any barrier on its way in is left out. On Si₃N₄ the precursor is taken up by reacting (N–H* + MoO₂Br₂ → N–MoO₂Br* + HBr (one of its paths)), at about 10^4 s⁻¹. Its calculated uptake is within tenfold on the two by all 3 methods. It's over 1 s⁻¹ on both by all 3 methods."}}, "run_times": {"about": "Measured hours of all the calculations that this pair draws on, most of which other records share. A card is a GPU.", "programs": ["dft", "dft", "PET-MAD-S 1.6.0", "simple-dftd3 1.7"], "r²SCAN+rVV10": {"core_hours": 2676.38}, "rev-vdW-DF2": {"core_hours": 251.9}, "optB88-vdW": {"core_hours": 252.83}, "HSE06-D3(BJ)": {"core_hours": 5.65, "card_hours": 0.14}, "ωB97M-V": {"core_hours": 8.47, "card_hours": 0.18}, "searches, and other runs": {"core_hours": 632.64, "card_hours": 0.25}}}